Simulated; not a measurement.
{"formula": "YOF", "space_group": "P2_1/c", "property": "point defect", "of": {"defect": "N on O's site"}, "method": {"name": "DD-RSH-CAM supercell at one k-point, with the atoms held where r²SCAN left them after a search in PBEsol, and corrected for its size", "program": "VASP 6.6.1, with our DFT code for the band gap and the permittivities, and pydefect 0.10.1 for the correction", "known_error": "Four deep acceptors' levels were 0.4 to 1.2 eV deeper than measured."}, "notes": ["Charges from +3 to −1 were calculated, in a supercell of 72 atoms whose images lie 10.2 Å apart. There, at one mean-value k-point, away from Γ, VASP relaxed 19 defect structures with PBEsol, and then, with r²SCAN, the best at each charge that the defect held. A relaxation stops, often at its first step in the second functional, once it is predicted to gain under 4 meV more in the first or 8 meV in the second, and that gain is counted. One that runs out of steps may have up to 50 meV left. The size correction (after Kumagai and Oba) uses a static permittivity of 7.5 to 11.3 by axis.", "The remaining notes are on the crystal's structure and ground state.", "The gap in r²SCAN is typically 20 to 30% too narrow, by our tests."], "caution": "Some of these results are doubtful; see the notes after them.", "values": {"host_band_gap_eV": 8.61, "stable_charges": [3, 2, 0, -1], "further_charges_may_be_stable": true, "transition_levels": [{"charges": "+3/+2", "above_valence_band_eV": 2.29, "below_conduction_band_eV": 6.31}, {"charges": "+2/0", "above_valence_band_eV": 3.26, "below_conduction_band_eV": 5.34}, {"charges": "0/-1", "above_valence_band_eV": 4.02, "below_conduction_band_eV": 4.59}]}, "structure": {"cell": {"a": 5.607, "b": 5.502, "c": 5.596, "beta": 99.7}, "sites": [["Y", "4e", 0.1953, 0.0245, 0.2863], ["O", "4e", 0.036, 0.7478, 0.51], ["F", "4e", 0.4468, 0.1868, 0.6422]], "relaxed_in": "r²SCAN", "starting_structure": "a calculated one from the Alexandria database"}, "ground_state": {"method": "r²SCAN", "program": "our DFT code", "energy_above_hull_meV_per_atom": 6, "magnetic_order": "none"}, "notes_on_the_results": {"notes": ["VASP then ran DD-RSH-CAM on five of the defect's structures and on the perfect cell, with the atoms held. Those are the states that were stable in r²SCAN or might become so, and the hybrid hasn't tested any other charge. The valence-band top is the perfect cell's highest level, moved by r²SCAN's step from its k-point to the true top, and the gap of 8.6 eV is DD-RSH-CAM's by our DFT code. DD-RSH-CAM's share of exact exchange falls from 100% at short range to 33% at long range, which is the inverse of the crystal's electronic permittivity, and is half way between at 0.3 Å.", "As the Fermi level rises through the gap, the defect's charge goes from +3 to +2, then 0, then −1. (+3/+2) lies 2.29 eV above the valence-band top and 6.31 eV below the conduction-band bottom. (+2/0) lies 3.26 eV above the valence-band top and 5.34 eV below the conduction-band bottom. It takes more than one electron at once (negative U), and there the charge +1 lies 0.31 eV higher. (0/−1) lies 4.02 eV above the valence-band top and 4.59 eV below the conduction-band bottom.", "Counting from the valence-band top, the study from r²SCAN's energies, in HSE06's gap of 6.7 eV, has (+3/+2) at 0.94 eV; (+2/0) at 1.81 eV; (0/−1) at 2.52 eV. That puts (+3/+2) 5.72 eV, (+2/0) 4.85 eV and (0/−1) 4.14 eV below HSE06's conduction-band bottom.", "At a charge of −1, it has 4 Y at 2.18 to 2.22 Å, where O had 4 Y at 2.23 to 2.28 Å. At a charge of 0, with one unpaired electron and 73% of the atoms' spin on one N, it has 4 Y at 2.27 to 2.33 Å and 2 O at 2.69 to 2.77 Å, where O had 4 Y at 2.23 to 2.28 Å and 2 O at 2.76 to 2.80 Å. At a charge of +2, with one unpaired electron and 62% of the atoms' spin on one N, it has 1 O at 1.39 Å and 2 Y at 2.34 to 2.40 Å, where O had 4 Y at 2.23 to 2.28 Å (of which 2 Y are now 2.51 to 2.62 Å away), and lies 0.4 Å off the site, and one O atom has moved 1.0 Å towards the defect's site. At a charge of +3, with two unpaired electrons and 91% of the atoms' spin on one N and one O, it has 1 O at 1.28 Å, where O had 4 Y at 2.23 to 2.28 Å (of which 4 Y are now 2.50 to 2.79 Å away), and lies 0.5 Å off the site, and one O atom has moved 1.2 Å towards the defect's site.", "At a charge of +3, DD-RSH-CAM leaves a force of 2.0 eV/Å, net of any in the perfect cell, on an atom, so that state might gain up to some tenths of an eV by relaxing.", "No charge more positive than +3 was calculated, though it may reach one, so a level may be missing. Each charge's spin was chosen at a k-point that splits degenerate levels, and in PBEsol unless another came close there, so a higher one may be the true one. Only the nearest neighbours are listed, so longer bonds may be left out.", "In the study in r²SCAN, the last hole at a charge of +3 is bound hardly more deeply, if at all, than one that traps itself in the perfect crystal, which gains 0.79 eV with its self-interaction avoided. So it may belong or pass to the host, and that charge may not be stable. In our tests on nine oxides of Zn, Cd or main-group metals, DD-RSH-CAM's gap was always wider than the measured one, by 0.7 eV on average. So this gap may be too wide, and levels may lie nearer one edge or both than is given.", "The remaining notes are on the crystal's structure and ground state.", "The crystal lies 6 meV per atom above another structure of this formula, a measured one (COD 2106385) in space group R-3m."]}, "run_times": {"this_property": ["Our DFT code, r²SCAN DFPT permittivity and Born charges with their ground state (12 atoms, 60 k-points, further k-points of its own for the field's response): 5 s on 16 vCPUs (AMD EPYC).", "Our DFT code, RPA@r²SCAN dielectric matrix at one q-point with its ground state (12 atoms, 4 k-points, 710 empty bands, 150 eV screening cutoff): 12 s on 16 vCPUs (AMD EPYC).", "Our DFT code, DD-RSH-CAM single point (12 atoms, 36 k-points): 38 s on 16 vCPUs (AMD EPYC).", "Our DFT code, DD-RSH-CAM's screened stand-in single point with band energies (12 atoms, 36 k-points, bands at 5 k-points): 68 s on 16 vCPUs (AMD EPYC).", "Our DFT code, r²SCAN single point (12 atoms, 60 k-points): 8 s on 4 vCPUs (AMD EPYC).", "Our DFT code, HSE06 single point with band energies (12 atoms, 36 k-points, bands at 5 k-points): 42 s on 16 vCPUs (AMD EPYC).", "Our DFT code, r²SCAN single point with band energies (12 atoms, 126 k-points, bands at 4 k-points): 10 s on 4 vCPUs (AMD EPYC).", "Our DFT code, r²SCAN DFPT Γ-point phonons, permittivity and Born charges with their ground state (12 atoms, 60 k-points, further k-points of its own for the field's response): 19 s on 16 vCPUs (AMD EPYC).", "pydefect, finite-size charge corrections, 25 runs: 2 to 3 s each on 4 vCPUs, summing to 64 s.", "Its runs, timed or not, include those on the perfect crystal, and the semilocal search for the defect's structures."]}}